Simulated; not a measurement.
{"formula": "Ag3MnBr6Cl2", "space_group": "C2/m", "property": "Bader charges", "method": {"name": "r²SCAN+U+rVV10 (U = 1.7 eV on Mn), with Bader's analysis of the density", "program": "our DFT code", "known_error": "In our tests on over 100 crystals, our DFT code's and VASP's mean charges of an element differed by 0.01 e in the median, and by about 0.3 e at most, in perchlorates, where our DFT code's match a calculation with all the electrons."}, "notes": ["Sites are numbered by element in the order of the structure's list, and are given only where an element's atoms differ by 0.05 e or more.", "A Bader charge is not an oxidation state: in a salt it's usually smaller, and in an alloy it also counts how the atoms share the space.", "Our own script averages the atoms' charges, and gives any maximum of the density on a bond between two like atoms of a non-metal or metalloid to those atoms.", "Electrons between the atoms, as in an electride, count as an atom's unless the density has a maximum there.", "The remaining notes are on the crystal's structure and ground state.", "r²SCAN+U+rVV10 can choose the wrong magnetic order, or give one to a crystal that really has none."], "caution": "The crystal's structure or ground state is in some doubt; see the notes after the results.", "structure": {"cell": {"a": 12.984, "b": 7.862, "c": 6.023, "beta": 92.52}, "sites": [["Ag", "2a", 0, 0, 0], ["Ag", "4f", 0.25, 0.25, 0.5], ["Mn", "2d", 0, 0.5, 0.5], ["Br", "4i", 0.3362, 0, 0.7435], ["Br", "8j", 0.0912, 0.2589, 0.7534], ["Cl", "4i", 0.1541, 0, 0.2394]], "relaxed_in": "r²SCAN+U+rVV10 (U = 1.7 eV on Mn)", "starting_structure": "a calculated one from the Alexandria database"}, "values": {"mean_charges_e": {"Ag": 0.72, "Mn": 1.36, "Br": -0.41, "Cl": -0.51}, "charges_of_unlike_sites_e": {"Ag1": 0.75, "Ag2": 0.7}, "mean_basin_volumes_Å3": {"Ag": 17.2, "Mn": 11.9, "Br": 31.4, "Cl": 27.7}}, "ground_state": {"method": "r²SCAN+U+rVV10", "program": "our DFT code", "energy_above_hull_meV_per_atom": 79, "magnetic_order": "antiferromagnetic"}, "notes_on_the_results": {"notes": ["The remaining notes are on the crystal's structure and ground state.", "The crystal's relaxation moved far from the starting structure.", "The crystal comes out as a metal with its U, which suits insulators: a U favours moments, and an order of charges or orbitals that would open a gap can be missed."]}, "run_times": {"this_property": ["Our DFT code, r²SCAN+U+rVV10 single point with Bader charges (24 atoms, 150 k-points, spin-polarised): 76 s on 16 vCPUs (AMD EPYC)."]}}